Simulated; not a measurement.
{"formula": "RbLuO2", "space_group": "P6_3/mmc", "property": "Bader charges", "method": {"name": "r²SCAN, with Bader's analysis of the density", "program": "our DFT code", "known_error": "In our tests on over 100 crystals, our DFT code's and VASP's mean charges of an element differed by 0.01 e in the median, and by about 0.3 e at most, in perchlorates, where our DFT code's match a calculation with all the electrons."}, "notes": ["A Bader charge is not an oxidation state: in a salt it's usually smaller, and in an alloy it also counts how the atoms share the space.", "Our own script averages the atoms' charges, and gives any maximum of the density on a bond between two like atoms of a non-metal or metalloid to those atoms.", "The remaining notes are on the crystal's structure and ground state.", "The gap in r²SCAN is typically 20 to 30% too narrow, by our tests."], "values": {"mean_charges_e": {"Rb": 0.8, "Lu": 2.14, "O": -1.47}, "mean_basin_volumes_Å3": {"Rb": 22.0, "Lu": 12.2, "O": 15.3}}, "structure": {"cell": {"a": 3.399, "c": 12.961}, "sites": [["Rb", "2c", "1/3", "2/3", 0.25], ["Lu", "2a", 0, 0, 0], ["O", "4f", "1/3", "2/3", 0.5871]], "relaxed_in": "r²SCAN", "starting_structure": "a calculated one from the Alexandria database"}, "ground_state": {"method": "r²SCAN", "program": "our DFT code", "energy_above_hull_meV_per_atom": 0, "magnetic_order": "none"}, "run_times": {"this_property": ["Our DFT code, r²SCAN single point with Bader charges (8 atoms, 363 k-points): 11 s on 4 vCPUs (Intel Xeon)."]}}